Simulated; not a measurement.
{"formula": "Cs4Zn2PbGe", "space_group": "Amm2", "property": "refractive index and optical absorption", "method": {"name": "r²SCAN by independent particles, moved to HSE06's gap, without excitons, local fields, phonons or spin–orbit coupling", "program": "dft", "known_error": "In our tests on 54 crystals with direct gaps over 1.2 eV, it missed the refractive index measured below the gap by 3% on average, while Abbe numbers were about a quarter too high, and absorption near the edge was often only half the measured."}, "notes": ["If p, d or f levels of Pb form a band edge, spin–orbit coupling mixes them, which can brighten a weak or forbidden transition, though not one that parity forbids, and can shrink the spread between polarisations."], "caution": "The crystal's structure or ground state is in some doubt; see the notes after the results.", "values": {"refractive_index_at_long_wavelengths": 3.13, "electronic_permittivity": 9.78, "refractive_index_at_589_nm": 3.22, "refractive_index_at_589_nm_by_polarisation": {"along a": 3.41, "along b": 2.84, "along c": 3.55}, "birefringence_at_long_wavelengths": 0.696, "birefringence_at_589_nm": 0.704, "abbe_number": null, "onset_of_direct_absorption_at_1_per_μm_eV": 1.12, "onset_above_band_gap_eV": 0.4, "onset_of_direct_absorption_at_10_per_μm_eV": 1.48, "direct_absorption_at_589_nm_per_μm": 42, "efficiency_of_an_ideal_solar_cell_0.5_μm_thick_by_direct_absorption_percent": 18.8}, "structure": {"cell": {"a": 6.903, "b": 11.941, "c": 8.133}, "sites": [["Cs", "4d", 0, 0.1613, 0], ["Cs", "4e", 0.5, 0.1689, 0.3134], ["Zn", "4c", 0.2752, 0, 0.6793], ["Pb", "2a", 0, 0, 0.4502], ["Ge", "2b", 0.5, 0, 0.9025]], "relaxed_in": "r²SCAN", "starting_structure": "a calculated one from the Open Quantum Materials Database"}, "ground_state": {"method": "r²SCAN", "program": "dft", "energy_above_hull_meV_per_atom": 0, "magnetic_order": "none"}, "notes_on_the_results": {"notes": ["Every transition is moved up by 0.09 eV, which makes the least direct gap 0.72 eV, as in HSE06. That is also its band gap.", "The transition across r²SCAN's least direct gap, at Γ, is weak: its Kane energy 2|p|²/m is 0.09 eV, as a mean over polarisations (0.00 along a, 0.27 along b and 0.00 along c). The first transition at that point whose mean Kane energy is 1 eV or more lies 0.88 eV higher.", "Direct absorption that is under 1 per μm, but can still matter in a thick piece, begins at the least direct gap of 0.72 eV.", "Some polarisation reaches 1 per μm at 0.88 eV, and at 1.28 eV all of them do, a spread of 0.41 eV. By axis, it is first reached at 1.28 eV along a, 0.88 eV along b and 1.20 eV along c.", "Up to 8 eV, the mean ε₂, smoothed by 0.1 eV, has peaks of 15 at 2.0 eV and 7.5 at 4.0 eV.", "Light of 589 nm lies above the direct gap, so the index there is the real part of a complex one, which we haven't tested and which can change fast with the wavelength. The mean index doesn't rise from 656 nm to 486, where it is 4.18 and 2.90, so it has no Abbe number.", "Sunlight (AM1.5G) offers 59.7 mA/cm² above the band gap of 0.72 eV, of which a film 500 nm thick on a mirror, with no reflection at its front, absorbs 46.9. With only the radiative loss of a perfect absorber with that gap, a film's efficiency would be 18.8%.", "The onsets share the error of HSE06's gap. In our tests on 27 semiconductors to which it gave under 1 eV, HSE06 missed the measured gap by 0.2 eV on average.", "The remaining notes are on the crystal's structure and ground state.", "Spin–orbit coupling narrows the gap in r²SCAN little, if at all. In our tests on such compounds of Pb, Bi or Po, that gap was typically 20 to 30% narrower than HSE06's, which may itself be too wide."]}, "run_times": {"this_property": ["HSE06 single point with band energies (8 atoms, 60 k-points, bands at 4 k-points): 23 s on 16 vCPUs (AMD EPYC).", "r²SCAN single point with independent-particle optics (8 atoms, 90 k-points, 100 bands, k·p interpolation between the k-points): 93 s on 4 vCPUs (Intel Xeon).", "r²SCAN single point with independent-particle optics (8 atoms, 90 k-points, 1 k-point for the optics, 15 empty bands): 45 s on 4 vCPUs (Intel Xeon).", "Together these used 15 vCPU-minutes."]}}